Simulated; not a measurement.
{"formula": "Eu3SnI8", "space_group": "R-3m", "property": "magnetocrystalline anisotropy and orbital moments", "method": {"name": "r²SCAN with spin–orbit coupling, by second variation with a local stand-in for r²SCAN's exchange–correlation kernel in the spins' response, and then self-consistently", "program": "dft", "known_error": "On insulators of Gd and Eu in our tests, the results that passed our checks missed the measured anisotropy by up to 0.4 meV for each such atom."}, "notes": ["These values belong to the calculated collinear order, which may well not be the real one, and another order would have others.", "The finest k-mesh has 392 points, with 273 empty bands and a smearing of 0.05 eV.", "An element's sites are numbered as they come in the structure.", "The remaining notes are on the crystal's structure and ground state.", "r²SCAN can make the volume of a compound of divalent Eu 5% too small.", "r²SCAN puts europium's filled 4f states too high, so the real gap may be much wider than r²SCAN's.", "The ground state's two gaps alone don't show whether spin–orbit coupling has inverted the bands.", "With spin–orbit coupling a gap in r²SCAN+rVV10 is usually too narrow, unless the bands are inverted, so it needn't be nearer the real one than the gap without.", "r²SCAN+rVV10 can choose the wrong magnetic order, or give one to a crystal that really has none."], "caution": "Some of these results are doubtful; see the notes after them.", "values": {}, "structure": {"cell": {"a": 4.6, "c": 84.051}, "sites": [["Eu", "3a", 0, 0, 0], ["Eu", "6c", 0, 0, 0.4173], ["Sn", "3b", 0, 0, 0.5], ["I", "6c", 0, 0, 0.062], ["I", "6c", 0, 0, 0.1453], ["I", "6c", 0, 0, 0.2275], ["I", "6c", 0, 0, 0.3114]], "relaxed_in": "r²SCAN+rVV10", "starting_structure": "a calculated one, made by putting other elements into a structure from the Materials Project or the Crystallography Open Database and relaxing it with the learned potential PET-OMat"}, "ground_state": {"method": "r²SCAN+rVV10", "program": "dft", "energy_above_hull_meV_per_atom": 10, "magnetic_order": "ferromagnetic", "kind_of_order_is_decided_in_this_method": false}, "notes_on_the_results": {"notes": ["None of the figures below is given as a value, since it is an oxide, a chalcogenide or a halide of Eu with under 0.5 eV of gap in r²SCAN, which is often false, as semilocal functionals put Eu's filled f levels too high, and then spoils the anisotropy.", "Spin–orbit coupling is added to the collinear state by second variation, and then self-consistently. In r²SCAN the spin moments within atomic spheres are Eu1 6.93, Eu2 6.93, I1 −0.04, I3 −0.04, I4 −0.04 μB. The net spin moment gives μ₀M = 0.48 T. Without spin–orbit coupling, and on a rough k-mesh, the gap is about 0.3 eV. With the coupling, the narrowest in the self-consistent runs is 0.05 eV.", "The spins come out lying in the plane at right angles to c. Along c they cost 0.067 meV per magnetic atom more, so K = −0.063 MJ/m³, to within about 0.011 from the k-points and their smearing.", "Orbital moments within atomic spheres, in second variation, with the spins along c and then along a, and positive where parallel to the atom's spin: Eu1 −0.030 and −0.031; Eu2 −0.018 and −0.018; I1 0.002 and 0.002; I3 0.002 and 0.002; I4 0.002 and 0.002 μB.", "The remaining notes are on the crystal's structure and ground state.", "The magnetic order is undecided, since the lowest states are too close to rank with confidence."]}, "run_times": {"this_property": ["r²SCAN single point with force-theorem magnetic anisotropy (12 atoms, 49 k-points, spin-polarised): 2.6 min on 4 vCPUs (Intel Xeon).", "r²SCAN single point with force-theorem magnetic anisotropy (12 atoms, 49 k-points, 392-point k-mesh for the non-self-consistent bands, spin-polarised): 3.1 min on 16 vCPUs (Intel Xeon).", "pymatgen, Ewald sums of magnetic dipoles: 1 s on 4 vCPUs (Intel Xeon).", "r²SCAN+SOC single point, 2 runs (12 atoms, 392 k-points): 26 to 83 min each on 16 vCPUs (Intel Xeon).", "Together these used 30 vCPU-hours."]}}